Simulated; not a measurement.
{"step": "HF* → F* + H*", "covered_by": "F*, 21 in the cell, or 15.4 a nm²", "face": "C54-TiSi₂(111)", "about": "Part of a network of reactions for the thermal atomic layer deposition of TiSi2 on itself. The slab was cut from the crystal at rev-vdW-DF2's lattice (a = 4.805, b = 8.267, c = 8.541 Å), and is 6.9 Å thick, with its lowest 42% of atoms held and Si outermost. In rev-vdW-DF2 it had the lowest surface energy of 26 endings of 9 low-index faces that aren't polar, each in its smallest cell, at chemical potentials midway between those of the film's equilibria with its two neighbouring solids. In rev-vdW-DF2's tests of this slab with Cl, CO and an adatom, a finer k-mesh than the energies' moved an energy of adsorption by up to 0.01 eV (1.1%), a wider cell (where the site was the same) by 0.006 eV (0.5%), and more held layers by 0.04 eV (3.5%), where the percentages are of those energies' mean size. The film is taken to be this form of the crystal, though it may grow in another, or be amorphous.", "method": "Plane-wave PAW DFT in our DFT code. rev-vdW-DF2 made the structures and vibrations, from starts that learned potentials proposed, and r²SCAN+rVV10, optB88-vdW and RPBE are single points on those structures. optB88-vdW is close kin to rev-vdW-DF2, so their agreement shows little. RPBE has no dispersion, so it binds large fragments too weakly, to the slab and to each other. A star marks what is adsorbed. Energies are electronic, with no zero-point energy unless they say so. PET-MAD ran with D3 dispersion. The slab is Ti24Si48, with its lowest 30 atoms held, in a cell of 1.36 nm² by 22.5 Å, with a dipole correction. Its k-mesh is 2×2 shifted for structures and 3×3 for energies, which are extrapolated from a Gaussian smearing of 0.2 eV. Each energy had a search for lower electronic states. rev-vdW-DF2's also tested for a magnet, and the other methods have spin only where it found one. In a bond or a structure the slab's atoms are marked (s) and the layer's (l), and z is from the slab's highest atom under the layer alone. Atoms count as bonded within 1.22 times the sum of their covalent radii plus 0.1 Å, and hollows of different stacking aren't told apart. Wavenumbers are with the slab held still, so by the reduced mass the stretch of a bond to one of its atoms is too low, by up to about half where that atom is much the lighter. The layer is held still too, so the stretch of a heavy atom's bond to one of its light atoms can be several times too low. The layer's copies are spectators, and whatever the equation names is added to them. Every structure has that same count, which stay whole on the slab but are arranged anew, and its energy is taken against the layer alone, as its own search arranged it, which needn't be the lowest way. What is added can squeeze the spectators into the rest of a small cell, which can cost more than on a wide face at this coverage. Only a metal atom that is added, bare or in a complex, may bond to spectators, and not if one of its ligands is their like. Any other bond to one counts as another species, and so as another step. Whether such a layer would form, or last at a process's temperature, isn't tested here. Each reactant and product is at its lowest found, in a cell of its own with the whole layer.", "the_layer_alone_in_rev-vdW-DF2": {"copies_by_their_bonds": {"F to 1 Si and 1 Ti": 11, "F to 1 Si": 9, "F to 2 Ti": 1}, "it_rebuilds_the_face": "It moves atoms of the slab by up to about 1.7 Å."}, "search": "The learned potential PET-MAD began 18 scans and 40 guesses with the bonds half made, tried tops in 96 further arrangements of the spectators, and refined the lowest. DFT tried 2 of its lowest paths, and a lower one may exist. Moves between sites, of the spectators too, are taken to be faster than the step.", "known_errors": ["Against 15 barriers of small molecules on Ru, Rh, Ir and NiAl, derived from measurements (three are those of functionals that match molecular beams, one of them RPBE), the mean absolute error was 0.41 eV (46% of the mean size) in rev-vdW-DF2, 0.50 (55%) in r²SCAN+rVV10, 0.35 (39%) in optB88-vdW and 0.16 (18%) in RPBE. On average rev-vdW-DF2 put the 7 from the gas 0.56 eV (77%) too low, the 5 splittings on the surface 0.29 eV (31%) too low and the 3 recombinations 0.28 eV (22%) too high. In rev-vdW-DF2, 29 differences between them of over 0.2 eV (0.87 on average) were 58% off, and 86% had the right sign. So rev-vdW-DF2 missed our pass mark (0.2 eV and 25%, with differences under 50% off and 85% right in sign). RPBE met it. Trends between faces are barely tested. No measured case had a halogen, a precursor or a large ligand, or was on Mo or a silicide.", "That check is of clean faces. Among spectators only two values were checked, water's binding among O on Ru and CO's barrier to burning among O on Rh (with 0.44 of a layer, against the measured 0.5), and the mean absolute error was 0.18 eV (20% of the mean size) in rev-vdW-DF2, 0.33 (37%) in r²SCAN+rVV10, 0.18 (21%) in optB88-vdW and 0.27 (30%) in RPBE. These are too few for a pass.", "A lower arrangement may exist. A fragment that is no step's reactant has seldom had such a start.", "Of 161 random states and tops on covered faces, a search twice as long from another seed found one lower by over 0.1 eV for 29 (18%), by 1.12 eV at most, and only a higher one for 25. It found one for 1 of the 2 that had none.", "In 14 random cases with no spin in the narrower cells, VASP's r²SCAN+rVV10 gave the saddles' heights over their two ends within 0.008 eV of this program's on average (1.0% of their mean size), and 0.04 eV at worst."], "outcome": "The top is a saddle that was converged on DFT's forces, with a negative curvature along its mode. DFT relaxations from its two sides gave the structures before and after it. Those could stop at 0.05 eV/Å, so either may be a shelf and no true minimum.", "top_above_the_reactants_eV": {"covered": {"rev-vdW-DF2": 0.6, "r²SCAN+rVV10": 0.52, "optB88-vdW": 0.6, "RPBE": 0.95, "range": "0.43 eV, 64% of their mean size (0.08 eV without RPBE)"}, "clean": {"rev-vdW-DF2": 0.28, "r²SCAN+rVV10": 0.28, "optB88-vdW": 0.28, "RPBE": 0.49}}, "top_above_the_free_molecule_eV": {"covered": {"rev-vdW-DF2": 0.27, "r²SCAN+rVV10": 0.12, "optB88-vdW": 0.23, "RPBE": 0.88, "range": "0.76 eV, 203% of their mean size (0.15 eV without RPBE)", "signs": "agree"}, "clean": {"rev-vdW-DF2": 0.07, "r²SCAN+rVV10": 0.05, "optB88-vdW": 0.06, "RPBE": 0.43}}, "top_above_the_products_eV": {"covered": {"r²SCAN+rVV10": 2.71, "optB88-vdW": 2.45, "RPBE": 2.89}, "clean": {"rev-vdW-DF2": 1.46, "r²SCAN+rVV10": 1.53, "optB88-vdW": 1.52, "RPBE": 1.55}}, "reaction_energy_eV": {"covered": {"r²SCAN+rVV10": -2.19, "optB88-vdW": -1.84, "RPBE": -1.94, "signs": "agree"}, "clean": {"rev-vdW-DF2": -1.18, "r²SCAN+rVV10": -1.26, "optB88-vdW": -1.24, "RPBE": -1.07}}, "rise_of_the_top_from_the_clean_face_eV": {"rev-vdW-DF2": 0.2, "r²SCAN+rVV10": 0.07, "optB88-vdW": 0.17, "RPBE": 0.45, "range": "0.38 eV, 171% of their mean size (0.13 eV without RPBE)", "signs": "agree"}, "rates": {"about": "By transition-state theory, at kT/h over the highest in free energy of the top and the two sides, with no tunnelling, diffusion or count of equivalent paths. Where two fragments meet, a constant is per site, and is to be multiplied by both coverages. The adsorbate's atoms vibrate harmonically on a rigid slab, with imaginary modes and those under 50 cm⁻¹ raised to that, which understates the entropy of what is loosely bound. They leave out the layer's own vibrations and the entropy of its arrangements.", "°C": [200, 300, 400], "forward": {"rev-vdW-DF2_zero_point_change_to_the_top_eV": -0.17, "rev-vdW-DF2_prefactor_over_the_top_at_300_°C_per_s": "6.3e+11", "log10_rate_constant_per_s": {"rev-vdW-DF2": [7.2, 8.0, 8.6], "r²SCAN+rVV10": [8.1, 8.7, 9.2], "optB88-vdW": [7.2, 8.0, 8.6], "RPBE": [3.4, 4.9, 5.9], "range": [4.7, 3.8, 3.3], "range_without_RPBE": [0.9, 0.7, 0.6]}}, "backward": {"rev-vdW-DF2_zero_point_change_to_the_top_eV": -0.16, "rev-vdW-DF2_prefactor_over_the_top_at_300_°C_per_s": "2.1e+13", "log10_rate_constant_per_s": {"rev-vdW-DF2": [-10.5, -6.3, -3.3], "r²SCAN+rVV10": [-13.9, -9.1, -5.7], "optB88-vdW": [-11.2, -6.8, -3.7], "RPBE": [-15.9, -10.7, -7.0], "range": [5.4, 4.4, 3.7], "range_without_RPBE": [3.4, 2.8, 2.4]}}, "from_the_gas": {"about": "Of an ideal gas that is trapped at every collision, and then either leaves or takes this step, on 15 sites a nm². It assumes a free way to where the path begins, which may be a ready hole in the layer, so the real chance may be orders of magnitude lower.", "collisions_per_site_and_s_at_10_Pa": [18000.0, 16000.0, 15000.0], "log10_chance_per_collision_if_the_way_in_is_free": {"rev-vdW-DF2": [-4.4, -4.0, -3.7], "r²SCAN+rVV10": [-2.8, -2.7, -2.6], "optB88-vdW": [-3.9, -3.6, -3.4], "RPBE": [-10.8, -9.4, -8.3], "range": [8.0, 6.7, 5.7], "range_without_RPBE": [1.6, 1.3, 1.1]}}}, "in_rev-vdW-DF2": {"apart": {"HF*": "it lies clear of the slab", "F*": "F to 1 Si and 1 Ti", "H*": "H to 1 Si"}, "along_the_path": {"before": {"eV_against_the_top_on_the_structures_mesh": -0.59, "parting_F1–H2_Å": 0.94, "bonded": "it lies clear of the slab"}, "top": {"eV_against_the_top_on_the_structures_mesh": 0.0, "parting_F1–H2_Å": 1.24, "bonded": "F to 1 Ti; H to 1 Si"}, "after": {"eV_against_the_top_on_the_structures_mesh": -1.03, "parting_F1–H2_Å": 2.12, "bonded": "F to 2 Ti; H to 1 Si and 2 Ti"}}, "at_the_top": {"bonds_to_the_slab_Å": {"F1–Ti(s)": [2.08], "H2–Si(s)": [1.74]}, "own_bonds_Å": {"F1–H2": 1.24}, "bader_charge_e": -0.55, "bader_charges_e": {"F1": -0.69, "H2": 0.13}, "work_function_eV": {"the_layer_alone": 6.13, "with_it": 6.14}, "wavenumbers_cm-1": "963i 182 232 376 584 903", "to_the_nearest_spectators_Å": ["F1–F(l) 2.57", "F1–F(l) 2.62", "F1–F(l) 2.67"], "structure_Å": "F1 0.00 0.00 -1.04; H2 0.66 1.04 -1.15; Ti(s) -0.20 0.18 -3.11; Si(s) 1.89 1.94 -1.99; F(l) -2.40 -0.28 -0.17; F(l) 2.07 -1.43 -0.32; F(l) -1.43 2.10 -0.22"}}, "doubts": ["Some of these results are doubtful; see the notes after them."], "notes_on_the_results": {"doubts": ["HF*, with the layer, moves an atom of the slab by about 1.81 Å, so it doesn't simply lie on the face as that was cut.", "F*, with the layer, moves an atom of the slab by about 2.1 Å, so it doesn't simply lie on the face as that was cut.", "In rev-vdW-DF2 2 of 5 starts of F* didn't stay as they were. The lowest of those moved an atom of the surface by 4.4 Å, 0.83 eV below the given state, which may be short-lived.", "H*, with the layer, moves an atom of the slab by about 2.27 Å, so it doesn't simply lie on the face as that was cut.", "In rev-vdW-DF2 1 of 5 starts of H* didn't stay as they were. The lowest of those moved an atom of the surface by 2.5 Å, 0.01 eV below the given state, which may be short-lived.", "The top, with the layer, moves an atom of the slab by about 1.81 Å, so it doesn't simply lie on the face as that was cut.", "The top is taken against the reactant's rearranged layer too."]}, "run_times": ["a search for a fragment's layers with the learned potential PET-MAD (102 atoms): 4,499 s on 16 vCPUs (AMD EPYC).", "anneals by molecular dynamics, and relaxations with a learned potential, and not DFT (93 atoms): 82 s on one shared H100.", "relaxations with a learned potential, and not DFT (93 atoms): 4 s on one shared H100.", "rev-vdW-DF2 relaxation of a slab in our DFT code, 5 runs (93 atoms): 66 to 109 s each on 16 vCPUs (AMD EPYC, Intel Xeon).", "rev-vdW-DF2 single point on a slab in our DFT code, with a search for lower electronic states, 5 runs (93 to 95 atoms): 28 to 312 s each on 16 vCPUs (AMD EPYC, Intel Xeon).", "a search for a fragment's poses with the learned potential PET-MAD (74 atoms): 188 s on 16 vCPUs (AMD EPYC).", "a search for a step's saddles with the learned potential PET-MAD, 2 runs (74 to 95 atoms): 964 to 2,702 s each on 16 vCPUs (AMD EPYC).", "a search for a fragment's poses among spectators with the learned potential PET-MAD (95 atoms): 1,572 s on 16 vCPUs (AMD EPYC).", "rev-vdW-DF2 search for a saddle and its ends in our DFT code, with the learned potential PET-MAD choosing the steps (95 atoms): 603 s on 16 vCPUs (AMD EPYC).", "r²SCAN+rVV10 single point on a slab in our DFT code, with a search for lower electronic states, 3 runs (93 to 95 atoms): 142 to 358 s each on 16 vCPUs (AMD EPYC, Intel Xeon).", "optB88-vdW single point on a slab in our DFT code, with a search for lower electronic states, 3 runs (93 to 95 atoms): 47 to 58 s each on 16 vCPUs (AMD EPYC, Intel Xeon).", "RPBE single point on a slab in our DFT code, with a search for lower electronic states, 3 runs (93 to 95 atoms): 41 to 49 s each on 16 vCPUs (AMD EPYC, Intel Xeon).", "rev-vdW-DF2 force constants of an adsorbate by finite differences in our DFT code (95 atoms): 159 s on 16 vCPUs (AMD EPYC)."]}